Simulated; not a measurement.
{"series": "Guests making the same hops into vacancies of amorphous Ti₃₈B₂₅N₃₇, in which only the guest changes", "guest": "Ir", "host": "amorphous Ti₃₈B₂₅N₃₇", "what": "One Ir atom on a site of Ti, hopping into a vacancy of that site's element beside it. A real glass needn't diffuse by vacancies, which can close up, above all when it's warm.", "method": "Plane-wave PAW DFT in our DFT code, in neutral cells at the host's own lattice, with a Gaussian smearing of 0.1 eV and no vibrational terms. r²SCAN relaxed the atoms to about 0.025 eV/Å, and ran climbing-image elastic bands to 0.06, at the one k-point (¼, ¼, ¼) and without the program's default test that a top has only one unstable direction. Its energies are single points with a search for lower electronic states, on a shifted 2×2×2 mesh, with a smooth cutoff centred on 570 eV, and are extrapolated to no smearing. PBEsol and RPBE have the same structures, scaled to the host's volume in that functional, with no relaxation or search of their own, so a very low barrier can come out negative. They start from r²SCAN's state, or for a foreign guest from V to Ni afresh, with a moment on it.", "search": "The learned potential PET-MAD-S 1.6 tried 24 random vacancies, each with up to three of its nearest like atoms. 24 stayed open at both ends of a hop with a barrier, and each took its easiest such hop. r²SCAN ran 12 of them for the host's own atom, and these are among those that it confirmed. So they aren't a fair sample of all its sites, and probably favour that atom over a guest. A guest starts from that atom's band. The potential also relaxed three bowed paths for it, and r²SCAN ran the lowest that went another way, if that was about as low. Other neighbours' hops, and the vacancy's way back round the guest, weren't tried.", "definitions": "The substitution energy is that of exchanging a host atom for the guest, with both elements as reservoirs. It and the binding count from any lower state to which the host relaxed once its atom was put back (host_settled_by_eV). A vacancy's formation energy is against its own element too. The binding is positive where the guest makes the vacancy cheaper to form. The barrier is the path's top over its start. The activation over the host's own atom is the guest's barrier, less that atom's on the same hop and less the binding. An element's reference is its crystal, relaxed in each functional: face-centred cubic Ir; hexagonal close-packed Ti. A rate is (kT/h) exp(−barrier/kT), with that prefactor assumed, for a guest that is already at the start. It ignores the hop back, and so is no rate of diffusion. Neighbours lie within 0.45 Å of the sum of the two covalent radii. Charges and volumes are Bader's, and are null where the program warned of unstable basins at or beside the guest, and for Be, whose charges proved erratic. Moments are Hirshfeld's, and in a host that is otherwise no magnet a small one on the cell alone may be an artefact. atoms_near lists those within 3.6 Å of the guest, by their x, y and z from it in Å. band is at the one k-point, and gives each image's distance of the guest from its start in Å, and its energy in eV. Of the other bands, an unfinished one was usually stopped as too high, so its top is no saddle, and one to no well ends under 0.05 eV below its top. band's_warnings are the program's own codes. estimated_change_at_a_relaxed_volume_eV comes from the pressures and the bulk modulus, and isn't included in any value.", "lab_check": "This sort of host hasn't been checked. In metallic glasses, changes between guests in the main method's mean activation over the host's own atom missed those in measured activation energies of diffusion by 105% of their size.", "known_errors": "Sites differ, and one guest's barriers in one host scatter by a median 60% of their mean. A missed path leaves a barrier too high. Twice as many bowed paths from another seed moved 48 barriers by a mean of 0.000 eV (0.0% of their mean size). Going from the one k-point to the mesh moved 1309 barriers of voids and vacancies by a mean of 0.05 eV (5% of their mean size), and a 3×3×3 mesh then moved 16 voids' barriers by a mean of 0.02 eV (1% of their mean size). VASP's r²SCAN, on the same structures, differed from 23 barriers by a mean of 0.005 eV (0.5% of their mean size). The test of a top's order left 13 voids' barriers unchanged, 12 of them in metallic glasses. Three more, in trial cells of nitrides, gave no comparison, as the repeat found a lower start. No larger cell was tried.", "the_host": {"cells": "3 periodic cells with no surface, chosen from four or five for a low energy and no strong Bragg peak, though so small a cell can be partly ordered or demixed. Learned potentials quenched them from the melt (NEP89, under 1 GPa, at about 7 and 8 K/ps; PET-MAD-S 1.6 at about 300 K/ps), with springs to keep hot anions from pairing. The learned PET-MAD-S 1.6 annealed each briefly and kept whichever of 400 or more local disturbances, swaps of unlike atoms among them, lowered it, and r²SCAN relaxed it to about zero stress. Such a glass can still settle further, and a deposited film can be more porous, less pure or crystalline.", "atoms_in_a_cell": {"B": 30, "N": 45, "Ti": 45}, "in_r²SCAN_without_spin": {"density_g_cm3": 4.27, "one_cell's_rough_bulk_modulus_GPa": 180, "states_at_the_Fermi_level_per_eV_and_atom": 0.31, "mean_Bader_charges_e": {"B": 0.27, "N": -1.88, "Ti": 1.7}}}, "over_the_hops": {"on_Ti_sites": {"substitution_energy_eV": {"count": 4, "mean": {"r²SCAN": 3.11, "PBEsol": 3.13, "RPBE": 2.86}, "r²SCAN's_range": [3.8], "r²SCAN's_standard_error": 0.24, "methods'_agreement_beyond_0.05_eV": {"on_each_member's_sign": {"agree": 4, "disagree": 0}, "on_each_pair's_order": {"agree": 5, "disagree": 0, "too_close_to_tell": 1}}}, "binding_to_the_vacancy_eV": {"count": 4, "mean": {"r²SCAN": -0.13, "PBEsol": -0.23, "RPBE": -0.17}, "r²SCAN's_range": [-1.11], "r²SCAN's_standard_error": 0.38, "methods'_agreement_beyond_0.05_eV": {"on_each_member's_sign": {"agree": 3, "disagree": 0, "too_close_to_tell": 1}, "on_each_pair's_order": {"agree": 6, "disagree": 0}}}, "barrier_eV": {"count": 4, "mean": {"r²SCAN": 1.93, "PBEsol": 1.81, "RPBE": 1.8}, "r²SCAN's_range": [1.62, 2.49], "r²SCAN's_standard_error": 0.2, "methods'_agreement_beyond_0.05_eV": {"on_each_member's_sign": {"agree": 4, "disagree": 0}, "on_each_pair's_order": {"agree": 3, "disagree": 0, "too_close_to_tell": 3}}}, "activation_over_the_host's_own_atom_eV": {"count": 4, "mean": {"r²SCAN": 0.86, "PBEsol": 0.8, "RPBE": 0.8}, "r²SCAN's_range": [1.23], "r²SCAN's_standard_error": 0.23, "methods'_agreement_beyond_0.05_eV": {"on_each_member's_sign": {"agree": 4, "disagree": 0}, "on_each_pair's_order": {"agree": 5, "disagree": 0, "too_close_to_tell": 1}}}}}, "hops": [{"hop": 1, "cell": 1, "between_sites_of": "Ti", "barrier_eV": {"r²SCAN": 2.49, "PBEsol": 1.93, "RPBE": 2.11}, "end_over_start_eV": {"r²SCAN": 2.16, "PBEsol": 1.56, "RPBE": 1.81}, "substitution_energy_eV": {"PBEsol": 2.62, "RPBE": 2.48}, "binding_to_the_vacancy_eV": {"PBEsol": 0.16, "RPBE": 0.42}, "activation_over_the_host's_own_atom_eV": {"PBEsol": 0.2}, "barrier_of_the_host's_own_atom_eV": {"r²SCAN": 1.59, "PBEsol": 1.57, "RPBE": 1.5}, "vacancy's_formation_energy_with_no_guest_eV": {"PBEsol": 3.95, "RPBE": 3.15}, "log10_of_the_hop's_rate_per_s": {"100 °C": {"r²SCAN": -20.7, "PBEsol": -13.2, "RPBE": -15.6, "spread": 7.5}, "400 °C": {"r²SCAN": -5.5, "PBEsol": -1.3, "RPBE": -2.6, "spread": 4.2}}, "in_r²SCAN": {"with_no_vacancy": {"distance_from_the_site_Å": 0.3, "neighbours": {"B": {"count": 2, "shortest_Å": 2.16, "mean_Å": 2.25}, "N": {"count": 3, "shortest_Å": 2.03, "mean_Å": 2.09}, "Ti": {"count": 8, "shortest_Å": 2.67, "mean_Å": 2.91}}, "charge_e": -0.25, "volume_Å³": 18.1, "moment_μB": 0.0}, "at_the_start": {"neighbours": {"B": {"count": 2, "shortest_Å": 2.11, "mean_Å": 2.34}, "N": {"count": 2, "shortest_Å": 2.2, "mean_Å": 2.31}, "Ti": {"count": 6, "shortest_Å": 2.51, "mean_Å": 2.86}}, "charge_e": -0.79, "volume_Å³": 23.8, "moment_μB": 0.0, "atoms_near": "B 1.79 1.02 0.45; N -1.92 -1.07 0.12; N -1.41 1.93 0.39; Ti 1.40 -0.80 1.92; B -0.02 -0.31 -2.56; Ti 1.91 -1.08 -1.36; Ti -0.92 -2.11 -1.22; Ti -2.81 0.54 0.63; N 1.70 2.42 0.20; Ti -0.03 3.10 -0.63; Ti -1.66 -2.47 1.52; N -0.34 -3.47 0.22; B 0.53 -1.79 -2.97; N -1.11 2.63 -2.19"}, "at_the_top": {"neighbours": {"B": {"count": 2, "shortest_Å": 2.04, "mean_Å": 2.29}, "N": {"count": 4, "shortest_Å": 2.07, "mean_Å": 2.16}, "Ti": {"count": 6, "shortest_Å": 2.57, "mean_Å": 2.94}}, "charge_e": 0.43, "volume_Å³": 16.4, "moment_μB": 0.1, "cell's_moment_μB": 0.6, "atoms_near": "B -0.93 -1.72 -0.60; N 0.84 0.46 1.84; N -1.77 1.11 -0.01; N 1.71 -1.15 -0.49; N -0.16 0.36 -2.32; B -1.13 -0.72 -2.15; Ti -0.97 1.66 1.71; N 1.96 1.67 -0.95; Ti 1.08 -2.51 0.66; Ti 0.98 -1.49 -2.31; B 1.41 -0.78 2.45; Ti -2.89 -0.37 -0.79; Ti 1.98 2.18 0.98; Ti 3.09 0.09 -0.97; B -0.45 -3.23 -0.82; Ti -1.85 1.79 -2.37; Ti 1.44 1.33 -2.91; N 0.36 3.35 1.17; N -2.48 0.46 2.55"}, "moving_most_across_the_top": "the guest", "at_the_end": {"neighbours": {"B": {"count": 2, "shortest_Å": 2.13, "mean_Å": 2.37}, "N": {"count": 5, "shortest_Å": 2.09, "mean_Å": 2.17}, "Ti": {"count": 8, "shortest_Å": 2.65, "mean_Å": 3.01}}, "charge_e": 0.6, "volume_Å³": 15.2, "moment_μB": 0.0}, "jump_Å": 3.01, "neighbours_left_behind": 7, "other_atoms_that_moved_over_1_Å": [], "band": [[0.0, 0.0], [0.6, 0.55], [0.3, 0.07], [0.4, 0.39], [1.1, 1.24], [2.1, 2.2], [2.7, 2.44], [3.0, 2.14]], "moved_with_spin": false, "rise_in_the_cell's_pressure_from_start_to_top_GPa": 0.14, "estimated_change_at_a_relaxed_volume_eV": {"barrier": 0.0}}}, {"hop": 2, "cell": 2, "between_sites_of": "Ti", "doubts": ["Some of these results are doubtful; see the notes after them."], "barrier_eV": {"r²SCAN": 1.7, "PBEsol": 1.91, "RPBE": 1.73}, "end_over_start_eV": {"r²SCAN": -0.97, "PBEsol": -0.69, "RPBE": -0.94}, "substitution_energy_eV": {"r²SCAN": 2.87, "PBEsol": 3.02, "RPBE": 2.6}, "binding_to_the_vacancy_eV": {"r²SCAN": -1.11, "PBEsol": -1.01, "RPBE": -1.01}, "activation_over_the_host's_own_atom_eV": {"r²SCAN": 1.23, "PBEsol": 1.12, "RPBE": 1.22}, "barrier_of_the_host's_own_atom_eV": {"r²SCAN": 1.58, "PBEsol": 1.79, "RPBE": 1.52}, "vacancy's_formation_energy_with_no_guest_eV": {"r²SCAN": 2.52, "PBEsol": 2.88, "RPBE": 2.03}, "log10_of_the_hop's_rate_per_s": {"100 °C": {"r²SCAN": -10.1, "PBEsol": -12.9, "RPBE": -10.5, "spread": 2.8}, "400 °C": {"r²SCAN": 0.4, "PBEsol": -1.1, "RPBE": 0.2, "spread": 1.5}}, "in_r²SCAN": {"with_no_vacancy": {"distance_from_the_site_Å": 0.9, "neighbours": {"B": {"count": 3, "shortest_Å": 2.21, "mean_Å": 2.24}, "N": {"count": 2, "shortest_Å": 2.02, "mean_Å": 2.05}, "Ti": {"count": 4, "shortest_Å": 2.53, "mean_Å": 2.96}}, "charge_e": -0.09, "volume_Å³": 20.2, "moment_μB": 0.0}, "at_the_start": {"neighbours": {"B": {"count": 4, "shortest_Å": 2.06, "mean_Å": 2.17}, "N": {"count": 3, "shortest_Å": 2.14, "mean_Å": 2.22}, "Ti": {"count": 4, "shortest_Å": 3.08, "mean_Å": 3.23}}, "charge_e": 0.19, "volume_Å³": 18.2, "moment_μB": 0.0, "atoms_near": "B 1.51 0.59 -1.27; B -0.01 0.24 -2.10; B 1.80 1.04 0.47; N 1.72 -0.18 1.26; N -1.23 0.81 -1.59; N -0.88 -2.13 -0.43; B 0.46 2.27 0.56; N -1.70 0.20 2.19; N -0.47 2.42 1.68; B -0.82 1.30 2.57; Ti 1.13 -2.16 -1.88; N 0.07 -0.88 -3.03; Ti 1.06 -0.79 2.98; Ti -1.91 -1.61 -2.10; Ti -0.24 2.62 -2.00; N 0.67 3.40 -0.38"}, "at_the_top": {"neighbours": {"B": {"count": 1, "shortest_Å": 2.19, "mean_Å": 2.19}, "N": {"count": 2, "shortest_Å": 1.96, "mean_Å": 2.04}, "Ti": {"count": 3, "shortest_Å": 2.52, "mean_Å": 3.03}}, "charge_e": 0.23, "volume_Å³": 21.0, "moment_μB": 0.0, "atoms_near": "N 0.36 -0.96 -1.67; N 0.96 0.92 1.64; B 2.00 0.73 0.51; Ti 1.26 1.06 -1.91; N -0.26 -1.24 2.33; B 0.69 -0.19 2.63; N -2.85 -0.27 -0.23; B -0.99 1.68 -2.21; B 1.70 -1.49 -1.90; N 2.29 1.94 -0.34; N -0.22 2.68 -1.45; B 2.98 -0.75 0.41; Ti -1.07 -0.42 -2.93; B -2.89 -1.00 -1.46; Ti -0.19 2.11 2.69; B 3.15 -1.10 -1.25; N -2.07 -2.03 -2.13"}, "moving_most_across_the_top": "the guest", "at_the_end": {"neighbours": {"B": {"count": 1, "shortest_Å": 2.07, "mean_Å": 2.07}, "N": {"count": 2, "shortest_Å": 2.0, "mean_Å": 2.02}, "Ti": {"count": 5, "shortest_Å": 2.46, "mean_Å": 2.84}}, "charge_e": -0.1, "volume_Å³": 20.9, "moment_μB": 0.0}, "jump_Å": 3.59, "neighbours_left_behind": 11, "other_atoms_that_moved_over_1_Å": [], "band": [[0.0, 0.0], [1.2, 1.51], [2.1, 1.64], [3.1, 0.98], [3.0, 1.03], [3.1, 0.76], [3.6, -0.97]], "other_bands'_tops_eV": ["1.64"], "moved_with_spin": false, "rise_in_the_cell's_pressure_from_start_to_top_GPa": 0.43, "estimated_change_at_a_relaxed_volume_eV": {"barrier": -0.03}}, "notes_on_the_results": {"doubts": ["At the end, the guest lies over 1 Å from its place in the hop of the host's own atom."]}}, {"hop": 3, "cell": 2, "between_sites_of": "Ti", "barrier_eV": {"r²SCAN": 1.62, "PBEsol": 1.47, "RPBE": 1.58}, "end_over_start_eV": {"r²SCAN": -0.13, "PBEsol": -0.3, "RPBE": -0.19}, "substitution_energy_eV": {"r²SCAN": 3.8, "PBEsol": 3.86, "RPBE": 3.55}, "binding_to_the_vacancy_eV": {"r²SCAN": 0.03, "PBEsol": 0.08, "RPBE": 0.08}, "activation_over_the_host's_own_atom_eV": {"r²SCAN": 1.02, "PBEsol": 0.89, "RPBE": 0.92}, "barrier_of_the_host's_own_atom_eV": {"r²SCAN": 0.57, "PBEsol": 0.5, "RPBE": 0.58}, "vacancy's_formation_energy_with_no_guest_eV": {"r²SCAN": 2.94, "PBEsol": 3.47, "RPBE": 2.65}, "log10_of_the_hop's_rate_per_s": {"100 °C": {"r²SCAN": -9.0, "PBEsol": -6.9, "RPBE": -8.4, "spread": 2.1}, "400 °C": {"r²SCAN": 1.0, "PBEsol": 2.2, "RPBE": 1.3, "spread": 1.2}}, "in_r²SCAN": {"with_no_vacancy": {"distance_from_the_site_Å": 0.1, "neighbours": {"B": {"count": 2, "shortest_Å": 2.09, "mean_Å": 2.14}, "N": {"count": 4, "shortest_Å": 2.08, "mean_Å": 2.16}, "Ti": {"count": 7, "shortest_Å": 2.72, "mean_Å": 2.99}}, "charge_e": 0.17, "volume_Å³": 16.0, "moment_μB": 0.0}, "at_the_start": {"neighbours": {"B": {"count": 2, "shortest_Å": 2.09, "mean_Å": 2.11}, "N": {"count": 4, "shortest_Å": 2.08, "mean_Å": 2.17}, "Ti": {"count": 6, "shortest_Å": 2.66, "mean_Å": 3.0}}, "charge_e": 0.24, "volume_Å³": 16.3, "moment_μB": 0.0, "atoms_near": "N -1.16 -1.57 0.71; B 0.12 2.02 0.51; N 1.05 1.70 -0.68; B -1.58 -0.36 1.38; N 1.43 -0.21 1.68; N 0.59 -0.49 -2.14; Ti -2.37 -0.86 -0.84; Ti -2.23 1.65 0.61; N -2.25 1.19 -1.34; B 2.58 -0.85 0.94; Ti -0.55 2.38 -1.73; Ti 2.51 1.49 0.99; Ti 1.54 -2.08 -1.75; N -1.58 0.15 2.72; N 2.71 -1.69 -0.24; N 0.85 2.82 1.49; Ti 1.97 1.05 -2.43"}, "at_the_top": {"neighbours": {"B": {"count": 1, "shortest_Å": 2.58, "mean_Å": 2.58}, "N": {"count": 4, "shortest_Å": 1.95, "mean_Å": 2.15}, "Ti": {"count": 4, "shortest_Å": 2.61, "mean_Å": 2.92}}, "charge_e": 0.52, "volume_Å³": 18.2, "moment_μB": 0.0, "cell's_moment_μB": 0.9, "atoms_near": "N -1.65 -0.02 1.03; N 0.55 -1.61 -1.06; N 2.22 0.10 -0.04; N 0.47 1.19 -2.07; B -1.70 1.33 1.40; Ti -2.35 0.85 -0.74; Ti 1.83 -0.13 -1.98; B 2.33 0.94 1.14; N 1.28 1.58 1.99; B 1.37 -2.58 -0.32; Ti -1.19 -2.58 -0.78; N -2.71 -1.22 -1.16; Ti -2.25 -1.39 2.17; N 1.82 -1.57 2.54; B -1.02 -3.01 1.49; B 1.79 -2.69 1.52"}, "moving_most_across_the_top": "the guest", "at_the_end": {"neighbours": {"B": {"count": 4, "shortest_Å": 2.12, "mean_Å": 2.19}, "N": {"count": 4, "shortest_Å": 2.07, "mean_Å": 2.19}, "Ti": {"count": 5, "shortest_Å": 2.9, "mean_Å": 2.97}}, "charge_e": 0.3, "volume_Å³": 15.4, "moment_μB": 0.0}, "jump_Å": 3.22, "neighbours_left_behind": 10, "other_atoms_that_moved_over_1_Å": [], "band": [[0.0, 0.0], [0.6, 1.17], [1.3, 1.11], [1.7, 1.69], [2.0, 1.05], [2.8, 0.83], [3.1, 1.2], [3.2, -0.01]], "other_bands'_tops_eV": ["1.69"], "moved_with_spin": false, "rise_in_the_cell's_pressure_from_start_to_top_GPa": -0.29, "estimated_change_at_a_relaxed_volume_eV": {"barrier": 0.0}}}, {"hop": 4, "cell": 3, "between_sites_of": "Ti", "barrier_eV": {"r²SCAN": 1.9, "PBEsol": 1.94, "RPBE": 1.77}, "end_over_start_eV": {"r²SCAN": 0.34, "PBEsol": 0.27, "RPBE": 0.24}, "substitution_energy_eV": {"r²SCAN": 3.03, "PBEsol": 3.0, "RPBE": 2.82}, "binding_to_the_vacancy_eV": {"r²SCAN": -0.16, "PBEsol": -0.14, "RPBE": -0.15}, "activation_over_the_host's_own_atom_eV": {"r²SCAN": 1.0, "PBEsol": 0.98, "RPBE": 0.88}, "barrier_of_the_host's_own_atom_eV": {"r²SCAN": 1.06, "PBEsol": 1.11, "RPBE": 1.04}, "vacancy's_formation_energy_with_no_guest_eV": {"PBEsol": 3.96, "RPBE": 3.14}, "log10_of_the_hop's_rate_per_s": {"100 °C": {"r²SCAN": -12.8, "PBEsol": -13.4, "RPBE": -11.0, "spread": 2.4}, "400 °C": {"r²SCAN": -1.1, "PBEsol": -1.4, "RPBE": -0.1, "spread": 1.3}}, "in_r²SCAN": {"with_no_vacancy": {"distance_from_the_site_Å": 0.3, "neighbours": {"B": {"count": 3, "shortest_Å": 2.16, "mean_Å": 2.34}, "N": {"count": 4, "shortest_Å": 2.02, "mean_Å": 2.2}, "Ti": {"count": 6, "shortest_Å": 2.59, "mean_Å": 2.89}}, "charge_e": 0.03, "volume_Å³": 16.8, "moment_μB": 0.0}, "at_the_start": {"neighbours": {"B": {"count": 3, "shortest_Å": 2.13, "mean_Å": 2.33}, "N": {"count": 4, "shortest_Å": 2.01, "mean_Å": 2.2}, "Ti": {"count": 5, "shortest_Å": 2.61, "mean_Å": 2.89}}, "charge_e": 0.12, "volume_Å³": 17.1, "moment_μB": 0.0, "atoms_near": "N -1.83 0.32 0.77; N 1.46 -1.23 -0.80; B 1.12 0.01 1.81; N 1.35 1.47 -0.85; B -1.50 -1.00 1.24; N -1.23 0.07 -2.25; Ti 0.31 -2.58 0.31; B 0.28 2.44 -1.08; Ti 2.81 0.15 -0.51; Ti -1.75 2.20 0.59; N 2.49 0.54 1.55; Ti 0.75 -1.18 -2.66; Ti 1.72 2.41 0.88; N 0.62 -0.14 3.20; N -0.13 3.29 0.06"}, "at_the_top": {"neighbours": {"B": {"count": 1, "shortest_Å": 1.97, "mean_Å": 1.97}, "N": {"count": 4, "shortest_Å": 2.1, "mean_Å": 2.18}, "Ti": {"count": 4, "shortest_Å": 2.62, "mean_Å": 2.91}}, "charge_e": 0.2, "volume_Å³": 18.7, "moment_μB": 0.0, "atoms_near": "B -1.05 0.13 1.66; N -1.10 1.43 1.08; N 2.04 -0.34 -0.61; N -0.38 0.92 -1.94; N -0.33 -2.24 -0.45; Ti 1.46 -2.04 0.75; Ti 1.42 -0.11 -2.46; Ti -1.63 -2.09 1.11; B 0.67 -2.53 -1.49; B 1.96 0.77 2.44; B -0.94 0.24 -3.09; Ti 0.40 -0.92 3.13; N 2.15 2.49 -0.69; N 0.61 -1.97 -2.83; Ti 3.35 1.04 -0.21; B -1.69 -0.14 3.11; Ti -1.15 3.28 0.82"}, "moving_most_across_the_top": "the guest", "at_the_end": {"neighbours": {"B": {"count": 3, "shortest_Å": 2.42, "mean_Å": 2.55}, "N": {"count": 4, "shortest_Å": 2.07, "mean_Å": 2.14}, "Ti": {"count": 7, "shortest_Å": 2.81, "mean_Å": 2.98}}, "charge_e": 0.45, "volume_Å³": 15.8, "moment_μB": 0.0}, "jump_Å": 3.27, "neighbours_left_behind": 9, "other_atoms_that_moved_over_1_Å": [], "band": [[0.0, 0.0], [0.3, 0.06], [0.6, 0.6], [1.2, 1.92], [1.7, 1.59], [2.0, 0.95], [2.1, 0.64], [2.6, 0.82], [3.1, 0.82], [3.3, 0.6], [3.3, 0.43]], "other_bands'_tops_eV": ["1.92"], "moved_with_spin": false, "rise_in_the_cell's_pressure_from_start_to_top_GPa": 0.15, "estimated_change_at_a_relaxed_volume_eV": {"barrier": 0.0}}}], "run_times": ["r²SCAN relaxations and elastic bands in our DFT code, for a hop into a vacancy, 4 runs (119 atoms): 24 to 37 s each on one H200.", "searches for lower electronic states, and single points in r²SCAN, PBEsol and RPBE, in our DFT code, 11 runs (119 to 120 atoms): 728 to 4,102 s each on 16 vCPUs (AMD EPYC, Intel Xeon).", "a search for paths on the learned potential PET-MAD-S 1.6, 4 runs (119 atoms): 845 to 930 s each on 4 vCPUs (AMD EPYC).", "r²SCAN relaxations and elastic bands in our DFT code, for a hop into a vacancy, 4 runs (119 atoms): 1,072 to 1,671 s each on 16 vCPUs (AMD EPYC, Intel Xeon).", "searches for lower electronic states, and single points in r²SCAN, PBEsol and RPBE, in our DFT code, 4 runs (119 atoms): 76 to 82 s each on one H200.", "r²SCAN relaxations in our DFT code, of a guest on the host's site, 4 runs (120 atoms): 142 to 226 s each on 8 vCPUs (AMD EPYC).", "r²SCAN relaxation of an element's crystal in our DFT code, 2 runs (1 to 2 atoms): 9 to 26 s each on 8 vCPUs (AMD EPYC).", "PBEsol relaxation of an element's crystal in our DFT code, 2 runs (1 to 2 atoms): 7 to 22 s each on 8 vCPUs (AMD EPYC).", "RPBE relaxation of an element's crystal in our DFT code, 2 runs (1 to 2 atoms): 7 to 21 s each on 8 vCPUs (AMD EPYC)."]}